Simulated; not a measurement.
{"formula": "Y4PdS3", "space_group": "Cmmm", "property": "band gap", "method": {"name": "HSE06, without phonons or spin–orbit coupling", "program": "dft", "known_error": "In our tests HSE06 closed several narrow gaps, of up to 0.3 eV, and an optical one of 0.75 eV. A zero can also be false where the real crystal has a lower symmetry."}, "notes": ["The calculation keeps the crystal's symmetry, so it could miss a gap that needs orbitals or charges to order, or atoms to pair."], "values": {"band_gap_eV": 0.0}, "structure": {"cell": {"a": 8.008, "b": 11.254, "c": 3.901}, "sites": [["Y", "4g", 0.2504, 0, 0], ["Y", "4j", 0, 0.2476, 0.5], ["Pd", "2c", 0.5, 0, 0.5], ["S", "2d", 0, 0, 0.5], ["S", "4e", 0.25, 0.25, 0]], "relaxed_in": "r²SCAN", "starting_structure": "a calculated one from the Alexandria database"}, "ground_state": {"method": "r²SCAN", "program": "dft", "energy_above_hull_meV_per_atom": 42, "band_gap_eV": 0.0, "magnetic_order": "none"}, "run_times": {"this_property": ["HSE06 single point with band energies (8 atoms, 105 k-points, bands at 8 k-points): 23 s on 16 vCPUs (AMD EPYC).", "HSE06 single point (8 atoms, 105 k-points): 19 s on 16 vCPUs (AMD EPYC).", "Together these used 11 vCPU-minutes."]}}